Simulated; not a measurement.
{"title": "Selective deposition: binding and first reactions of Ru(EtCp)(NC₄H₄) [(ethylcyclopentadienyl)(pyrrolyl)ruthenium] on bare Cu(111)", "notation": "A star marks what is bound to the surface. EtCp is ethylcyclopentadienyl and NC₄H₄ is pyrrolyl.", "series": [{"series": "Selective deposition: Ru(EtCp)(NC₄H₄) [(ethylcyclopentadienyl)(pyrrolyl)ruthenium] on each surface", "what_changes": "the surface"}, {"series": "Selective deposition: each precursor on bare Cu(111)", "what_changes": "the precursor"}], "method": {"slab": "The slab was cut from the bulk crystal, with 4 atomic layers. The lowest 2 are held at the bulk's places. For this record DFT relaxed all but the 32 held atoms of the slab's 64 (Cu₆₄), in a periodic cell of 10.07 by 10.07 Å at 120° (0.88 nm²) that is 27.5 Å high.", "dft": "Plane-wave PAW DFT, with a cutoff of 510 eV (around which the plane waves fade out), a 4×4 mesh of k-points shifted from Γ by 0.5 and 0.5 of a step, Gaussian smearing of 0.2 eV and a dipole correction. Each gas is one molecule in a box, at the same cutoff. Structures were converged on r²SCAN+rVV10's own forces, to 0.03 eV/Å unless a doubt says otherwise, by our optimiser, in which a learned potential only chooses the next point. Each energy is then a single point with a search for lower electronic states, magnetic ones included. The values in optB88-vdW, rev-vdW-DF2 and RPBE are such single points on r²SCAN+rVV10's structures, and not those methods' own minima or saddles. RPBE has no dispersion term, so can put a state that dispersion binds, as it does a large adsorbed molecule, far too high.", "search_for_poses": "Poses of the whole molecule were proposed by the learned potential PET-MAD-S 1.6.0 and another learned potential, from 240 starts and by brief heating. DFT relaxed 7 of the lowest. The bound state is the lowest that stayed whole, of those and of the reactions' own starts, and a lower one may exist.", "search_for_reactions": "The sorts of reaction were chosen by rule, from the molecule's groups and the face's sites. Each was searched with the potential PET-MAD (PET-MAD-S 1.6, learned from r²SCAN without spin), with D3(BJ) added, from many docked starts at a few sites of each kind and from the lowest poses, by climbing from half-made bonds and by driving them. DFT followed the likeliest paths of the likeliest sorts, going by their tops and by how firmly their products are held. A product is its own path's, and a lower one may lie at another site. A saddle has a negative curvature in DFT, and was followed down on both sides. No barrier was searched for between the gas, the bound state and a path's own start. A lower path, or another reaction altogether, may exist.", "warnings": "The optimiser's points go through the program's interface for dynamics, which can warn of a trajectory's energy whenever the search jumps to an unrelated structure. A real change of electronic state at a given structure shows against its single point, and is then listed as a doubt.", "states": "All of these are r²SCAN+rVV10's, unless a key names another method. An atom's number is its place in the cell, and a bonded neighbour is any atom within about 1.3 times the sum of the covalent radii, which at a saddle can be a mere contact. Energies count from the surface before the step, with any arriving gas far away. An imaginary wavenumber is from DFT's curvature along a direction that the optimiser's model gave, so its size is a lower limit. Where a molecule has no bound empty level, its LUMO is a state of its box. A d band's centre is taken from 10 eV below the Fermi level to 5 eV above. The dipole is the whole cell's, and is positive where its positive end is on top. Lists of vibrations hold the other atoms still, and so can give a smaller imaginary one. Positions are those of the molecule and the atoms that hold it, with the vacuum along +z."}, "known_errors": ["This method's transition states missed our check against measurements: r²SCAN+rVV10 put 18 of 19, mostly of small molecules on silicon and metals, lower against the gas than experiments do, and was off by 0.38 eV on average (76% of their mean size, or 3.7 decades in a rate at 250 °C), and rev-vdW-DF2 by 0.30 eV (59%). A second check judged r²SCAN+rVV10's mean errors by pass marks that we fixed beforehand. Its measurements are mostly of small molecules, and its desorptions mostly of weakly bound ones, near 200 K. The 55 free-energy barriers to desorption from metals were 22% off, mostly too high, which passes, but is no better than guessing one value for all (rev-vdW-DF2 was 30% off, mostly too low, and misses). Without Au and Ag r²SCAN+rVV10's error is 32%, which would miss. The 31 on bare oxides and graphite were 18% off, which passes (rev-vdW-DF2 was 29% off, and misses). The 20 prefactors of desorption were 1.5 decades off, mostly too high, which only just passes, but is no better than guessing one value for all. The 16 free-energy barriers to a first reaction on metals were 26% off, mostly too low, which misses (rev-vdW-DF2 was 26% off, mostly too low, and misses). The 14 free-energy barriers to a layer's decomposition on metals were 51% off, mostly too high, which misses, and is no better than guessing one value for all (rev-vdW-DF2 was 50% off, and misses). The worst was four times too high, in a perfect layer that left its fragments no free site, and 3 more layers gave no value. The 10 chances that a precursor reacts at a collision were 4.2 decades off, too high in 8, which misses, and is no better than guessing one value for all (rev-vdW-DF2 was 4.0 decades off, too high in 8, and misses). About half of those references are our estimates from the dose that saturates a face, whereas the calculation is for its best site. The 12 chances that H₂ or CH₄ reacts at a collision with a metal were 1.6 decades off, too high in 12, which passes (rev-vdW-DF2 was 1.0 decades off, too high in 10, and passes). The 43 full layers' densities were 27% off, which misses. On metals the outcome was right for 42 of 43 molecules that react on heating, and 18 of 27 that leave whole, which misses. Another 5 of its slowest cases hadn't ended. No rate was checked for a precursor of Mo, Ru or Hf, on a native oxide, or for any precursor on a layer.", "In r²SCAN+rVV10, 39 bound states moved by 0.02 eV on average (1% of the binding), and by 0.2 eV at most. The tops of 34 fastest reactions moved by 0.11 eV (11% of the barrier): four were lower by 0.1 to 0.5 eV, and three were higher, the worst by 0.8 and 1.2 eV. Once a slower reaction's top fell by 0.5 eV, which made it the fastest. Both searches share their potentials and their rules for sites, so they can miss the same path.", "Outside the rates, energies are electronic ones, extrapolated to no smearing, with no zero-point, thermal or entropy terms and no spin–orbit coupling. They hold for this slab and coverage, and the slab's size wasn't varied for this case.", "The face is one ideal slab, without steps, defects or impurities other than any that its description names, and it carries one such molecule in each cell.", "These are calculated steps on ideal slabs, and no forecast of whether or where a film grows, even where the methods agree. A rule that we built on such steps called 22 of 50 published cases of selective deposition rightly (44%), where always saying “no selectivity” gets 25."], "doubts": ["Some of these results are doubtful; see the notes after them."], "binding": {"value": {"quantity": "adsorption energy, which is negative where it binds. With its sign turned it's the barrier to desorption, if none lies in the way of adsorption", "eV": {"r²SCAN+rVV10": -1.6, "optB88-vdW": -1.49, "rev-vdW-DF2": -1.3, "RPBE": 0.2}, "agreement": "The slab's 3 methods with dispersion agree on the sign, and span 0.30 eV, or 19% of r²SCAN+rVV10's value. RPBE, without dispersion, has the opposite sign to r²SCAN+rVV10."}, "relaxed_poses_above_the_lowest_in_r²SCAN+rVV10_eV": "0.00, 0.26, 0.27, 0.27, 0.30, 0.31, 0.31. These are the relaxations' own energies, before any search for a lower magnetic state.", "held_by": "1 bond between its N and the face's Cu", "shortest_distances_Å": {"its N to the face's Cu": 2.03}, "states": {"the surface alone": {"bonded_neighbours_Å": {"Cu50": "9 Cu at 2.50 to 2.52", "Cu63": "9 Cu at 2.50 to 2.52"}, "bader_charges_e": {"Cu50": -0.03, "Cu63": -0.03}, "work_function_eV": 4.93, "d_band_centres_from_the_fermi_level_eV": {"Cu50": -2.64, "Cu63": -2.64}, "dipole_e_Å": 0.0}, "the free molecule": {"bonded_neighbours_Å": {"Ru65": "9 C at 2.16 to 2.20, N82 2.19", "H79": "C70 1.08", "N82": "C83 1.38, C86 1.38, Ru65 2.19"}, "bader_charges_e": {"Ru65": 0.7, "H79": 0.04, "N82": -1.08}, "homo_lumo_gap_eV": {"r²SCAN+rVV10": 4.0}}, "the bound molecule": {"bonded_neighbours_Å": {"Cu50": "N82 2.03, 9 Cu at 2.54 to 2.61", "Cu63": "9 Cu at 2.48 to 2.52", "Ru65": "9 C at 2.16 to 2.20, N82 2.19", "H79": "C70 1.08", "N82": "C86 1.39, C83 1.39, Cu50 2.03, Ru65 2.19"}, "bader_charges_e": {"Cu50": 0.19, "Cu63": -0.04, "Ru65": 0.7, "H79": 0.06, "N82": -1.17, "sum over the atoms from the gas": 0.0}, "work_function_eV": 3.19, "dipole_e_Å": 0.85}}, "vibrations": {"method": "r²SCAN+rVV10, harmonic, with imaginary wavenumbers written as negative", "moving_atoms": "C11H13NRu", "zero_point_energy_less_the_reactants_eV": -0.01, "wavenumbers_per_cm": [3243, 3230, 3224, 3212, 3202, 3190, 3188, 3120, 3080, 3075, 3038, 2999, 2961, 1496, 1477, 1475, 1458, 1422, 1421, 1415, 1396, 1386, 1381, 1374, 1329, 1280, 1277, 1243, 1226, 1209, 1125, 1080, 1073, 1060, 1053, 1050, 1033, 1029, 1019, 979, 914, 903, 888, 885, 872, 859, 851, 840, 836, 831, 812, 810, 782, 680, 619, 605, 600, 592, 483, 456, 425, 392, 378, 332, 325, 255, 213, 184, 168, 156, 117, 85, 81, 55, 38, 29, 19, 4]}, "positions_Å": "Cu50 -1.27 8.00 12.30; Cu63 -5.05 10.18 12.11; Ru65 -2.24 8.71 16.00; C66 -2.93 10.11 17.49; C67 -3.05 10.73 16.20; C68 -2.44 12.02 15.75; C69 -3.42 13.19 15.85; C70 -3.96 9.93 15.45; C71 -4.40 8.83 16.24; C72 -3.75 8.94 17.51; H73 -2.30 10.46 18.30; H74 -2.11 11.91 14.71; H75 -1.54 12.22 16.35; H76 -2.96 14.11 15.49; H77 -3.75 13.34 16.88; H78 -4.30 13.00 15.23; H79 -4.26 10.13 14.43; H80 -5.08 8.06 15.93; H81 -3.86 8.26 18.35; N82 -1.10 7.88 14.32; C83 -0.26 8.66 15.12; C84 -0.17 8.10 16.42; C85 -1.00 6.94 16.42; C86 -1.56 6.85 15.12; H87 0.26 9.51 14.70; H88 0.43 8.47 17.23; H89 -1.16 6.25 17.23; H90 -2.21 6.08 14.70"}, "reactions": [{"sort": "scission of one of its C–H bonds", "equation": "Ru(EtCp)(NC₄H₄) → C₁₁H₁₂NRu* + H*, by C–H scission", "reacting_bonds": {"where_the_path's_search_began": "at a C bonded to two C, one H and one Ru, over one Cu atom", "bonds_to_break": ["C70–H79"], "pairs_that_the_search_drew_together": ["H79–Cu63", "C70–Cu63"]}, "outcome": "Two saddles were found on the path. The product has a lower form, which a learned potential found and DFT relaxed, and the way to it wasn't calculated. The reaction energy is that form's.", "doubts": ["Some of these results are doubtful; see the notes after them."], "values": [{"quantity": "barrier, from the bound molecule to the highest saddle", "eV": {"r²SCAN+rVV10": 1.58, "optB88-vdW": 1.94, "rev-vdW-DF2": 1.82, "RPBE": 2.75}, "agreement": "The slab's 3 methods with dispersion span 0.36 eV, or 23% of r²SCAN+rVV10's value."}, {"quantity": "energy of the highest saddle, from the reactants apart", "eV": {"r²SCAN+rVV10": -0.02, "optB88-vdW": 0.45, "rev-vdW-DF2": 0.52, "RPBE": 2.95}, "agreement": "The slab's 3 methods with dispersion lie on both sides of zero, and span 0.54 eV."}, {"quantity": "reaction energy with all the products on the surface, from the reactants apart", "eV": {"r²SCAN+rVV10": -1.42, "optB88-vdW": -0.88, "rev-vdW-DF2": -0.81, "RPBE": 1.29}, "agreement": "The slab's 3 methods with dispersion agree on the sign, and span 0.61 eV, or 43% of r²SCAN+rVV10's value. RPBE, without dispersion, has the opposite sign to r²SCAN+rVV10."}], "states": [{"state": "the path's start", "is": "a minimum", "energy_eV": -1.56, "lengths_Å": {"C70–H79": 1.08, "H79–Cu63": 3.79, "C70–Cu63": 4.76}, "bonded_neighbours_Å": {"Cu63": "9 Cu at 2.51 to 2.52", "C70": "H79 1.08, C71 1.42, C67 1.43, Ru65 2.19", "H79": "C70 1.08"}, "bader_charges_e": {"Cu63": -0.05, "C70": -0.12, "H79": 0.07, "sum over the atoms from the gas": 0.01}, "work_function_eV": 3.19, "dipole_e_Å": 0.85, "other_bonds_since_the_reactants": "Cu50–N82 formed"}, {"state": "saddle 1", "is": "a saddle", "energy_eV": -0.75, "lengths_Å": {"C70–H79": 1.09, "H79–Cu63": 2.32, "C70–Cu63": 3.16}, "imaginary_wavenumber_per_cm": 53, "bonded_neighbours_Å": {"Cu63": "9 Cu at 2.46 to 2.56", "C70": "H79 1.09, C71 1.42, C67 1.43, Ru65 2.22", "H79": "C70 1.09"}, "bader_charges_e": {"Cu63": -0.03, "C70": -0.13, "H79": 0.06, "sum over the atoms from the gas": -0.08}, "work_function_eV": 3.02, "dipole_e_Å": 0.93, "other_bonds_since_the_reactants": "Cu50–N82 formed, and Ru65–N82, Ru65–C83 and Ru65–C86 parted"}, {"state": "intermediate 1", "is": "a minimum", "energy_eV": -1.02, "lengths_Å": {"C70–H79": 1.09, "H79–Cu63": 2.21, "C70–Cu63": 2.59}, "other_bonds_since_the_reactants": "Cu50–N82, Cu52–Ru65, Cu63–Ru65 and Cu64–Ru65 formed, and Ru65–N82, Ru65–C83 and Ru65–C86 parted"}, {"state": "saddle 2", "is": "a saddle", "energy_eV": -0.02, "lengths_Å": {"C70–H79": 1.67, "H79–Cu63": 1.6, "C70–Cu63": 1.99}, "imaginary_wavenumber_per_cm": 997, "bonded_neighbours_Å": {"Cu63": "H79 1.60, C70 1.99, 9 Cu at 2.51 to 2.61", "C70": "C71 1.44, C67 1.45, Cu63 1.99, Ru65 2.19", "H79": "Cu63 1.60, Cu62 1.83"}, "bader_charges_e": {"Cu63": 0.19, "C70": -0.27, "H79": -0.06, "sum over the atoms from the gas": -0.5}, "work_function_eV": 3.19, "dipole_e_Å": 0.85, "other_bonds_since_the_reactants": "Cu49–Ru65, Cu50–N82, Cu52–Ru65, Cu62–H79 and Cu64–Ru65 formed, and Ru65–N82, Ru65–C83 and Ru65–C86 parted"}, {"state": "the path's end", "is": "a minimum", "energy_eV": -1.31, "lengths_Å": {"C70–H79": 4.26, "H79–Cu63": 1.74, "C70–Cu63": 3.41}, "bonded_neighbours_Å": {"Cu63": "H79 1.74, 9 Cu at 2.48 to 2.56", "C70": "C71 1.45, C67 1.45, Cu64 1.95, Ru65 2.27", "H79": "Cu58 1.73, Cu63 1.74, Cu62 1.74"}, "bader_charges_e": {"Cu63": 0.09, "C70": -0.29, "H79": -0.32, "sum over the atoms from the gas": -0.68}, "work_function_eV": 3.1, "dipole_e_Å": 0.9, "other_bonds_since_the_reactants": "Cu50–N82, Cu58–H79, Cu62–H79 and Cu64–C70 formed"}, {"state": "the settled product", "bonded_neighbours_Å": {"Cu63": "H79 1.74, 9 Cu at 2.48 to 2.55", "C70": "C71 1.46, C67 1.46, Cu52 2.10, Cu49 2.13, Ru65 2.24", "H79": "Cu62 1.73, Cu63 1.74, Cu58 1.74"}, "bader_charges_e": {"Cu63": 0.07, "C70": -0.37, "H79": -0.32}, "work_function_eV": 2.93, "dipole_e_Å": 0.98}], "vibrations_at_its_top": {"method": "r²SCAN+rVV10, harmonic, with imaginary wavenumbers written as negative", "moving_atoms": "C11H13NRu", "zero_point_energy_less_the_reactants_eV": -0.28, "wavenumbers_per_cm": [3231, 3210, 3200, 3191, 3164, 3149, 3124, 3083, 3074, 3000, 2980, 2863, 1487, 1476, 1443, 1443, 1431, 1421, 1401, 1396, 1389, 1368, 1366, 1340, 1295, 1288, 1246, 1235, 1216, 1143, 1127, 1099, 1079, 1073, 1058, 1042, 1031, 1018, 990, 905, 901, 898, 870, 850, 837, 826, 821, 815, 766, 762, 733, 655, 617, 609, 570, 567, 461, 412, 365, 358, 299, 297, 288, 243, 228, 193, 186, 166, 150, 134, 115, 103, 93, 84, 54, 48, 38, -1000]}, "positions_Å": {"saddle 2": "Cu50 -1.27 8.01 12.25; Cu62 1.20 -0.71 12.13; Cu63 -0.03 1.48 12.27; Ru65 -0.12 4.00 14.50; C66 -0.25 2.81 16.29; C67 -0.83 2.09 15.19; C68 -2.21 1.50 15.19; C69 -3.33 2.43 15.63; C70 0.22 1.85 14.21; C71 1.41 2.45 14.75; C72 1.12 3.04 16.01; H73 -0.78 3.13 17.18; H74 -2.18 0.61 15.83; H75 -2.42 1.12 14.18; H76 -4.29 1.90 15.59; H77 -3.39 3.29 14.97; H78 -3.19 2.78 16.66; H79 0.49 0.44 13.37; H80 2.39 2.43 14.29; H81 1.83 3.58 16.63; N82 -1.12 7.26 14.08; C83 -2.08 6.46 14.63; C84 -1.54 5.60 15.58; C85 -0.14 5.91 15.65; C86 0.06 6.90 14.66; H87 -3.13 6.59 14.37; H88 -2.11 5.02 16.29; H89 0.53 5.73 16.48; H90 0.97 7.44 14.45", "the settled product": "Cu49 0.00 5.76 12.35; Cu50 3.76 -0.72 12.27; Cu52 1.23 3.66 12.31; Cu58 -1.26 -0.71 12.18; Cu62 1.21 -0.73 12.15; Cu63 -0.01 1.44 12.16; Ru65 -0.09 6.38 15.30; C66 0.47 4.61 16.38; C67 -0.06 4.20 15.12; C68 -1.24 3.30 14.97; C69 -2.22 3.31 16.13; C70 0.78 4.74 14.05; C71 1.82 5.49 14.75; C72 1.63 5.40 16.16; H73 0.06 4.36 17.35; H74 -0.88 2.28 14.78; H75 -1.79 3.59 14.06; H76 -3.09 2.70 15.88; H77 -2.57 4.32 16.33; H78 -1.78 2.91 17.05; H79 -0.01 0.00 13.15; H80 2.62 6.05 14.29; H81 2.25 5.86 16.92; N82 -1.23 7.98 14.28; C83 -2.08 7.27 15.12; C84 -1.65 7.41 16.47; C85 -0.48 8.23 16.44; C86 -0.25 8.55 15.08; H87 -2.95 6.77 14.72; H88 -2.13 6.99 17.34; H89 0.11 8.55 17.28; H90 0.51 9.18 14.64"}, "notes_on_the_results": {"doubts": ["In saddle 2 the molecule comes within 2.9 Å of its periodic image, so the values are those of a crowded layer."]}}, {"sort": "scission of its Ru–NC₄H₄ bond", "equation": "Ru(EtCp)(NC₄H₄) → Ru(EtCp)* + NC₄H₄*", "reacting_bonds": {"where_the_path's_search_began": "over one Cu atom", "bonds_to_break": ["Ru65–N82", "Ru65–C83", "Ru65–C84", "Ru65–C85", "Ru65–C86"], "pairs_that_the_search_drew_together": ["Ru65–Cu60", "N82–Cu60"]}, "outcome": "Two saddles were found on the path.", "values": [{"quantity": "barrier, from the bound molecule to the highest saddle", "eV": {"r²SCAN+rVV10": 1.33, "optB88-vdW": 1.32, "rev-vdW-DF2": 1.35, "RPBE": 1.61}, "agreement": "The slab's 3 methods with dispersion span 0.03 eV, or 2% of r²SCAN+rVV10's value."}, {"quantity": "energy of the highest saddle, from the reactants apart", "eV": {"r²SCAN+rVV10": -0.27, "optB88-vdW": -0.17, "rev-vdW-DF2": 0.06, "RPBE": 1.81}, "agreement": "The slab's 3 methods with dispersion disagree on the sign, and span 0.33 eV, or 122% of r²SCAN+rVV10's value. RPBE, without dispersion, has the opposite sign to r²SCAN+rVV10."}, {"quantity": "reaction energy with all the products on the surface, from the reactants apart", "eV": {"r²SCAN+rVV10": -1.19, "optB88-vdW": -0.88, "rev-vdW-DF2": -0.68, "RPBE": 1.44}, "agreement": "The slab's 3 methods with dispersion agree on the sign, and span 0.51 eV, or 43% of r²SCAN+rVV10's value. RPBE, without dispersion, has the opposite sign to r²SCAN+rVV10."}], "states": [{"state": "saddle 1", "is": "a saddle", "energy_eV": -0.27, "lengths_Å": {"Ru65–N82": 2.25, "Ru65–C83": 2.38, "Ru65–C84": 2.72, "Ru65–C85": 2.71, "Ru65–C86": 2.37, "Ru65–Cu60": 3.38, "N82–Cu60": 1.99}, "imaginary_wavenumber_per_cm": 217, "bonded_neighbours_Å": {"Cu60": "N82 1.99, 9 Cu at 2.53 to 2.56", "Ru65": "C66 2.11, C72 2.12, C67 2.14, C71 2.16, C70 2.16, C86 2.37, C83 2.38, N82 2.25", "N82": "C86 1.38, C83 1.38, Cu60 1.99, Ru65 2.25", "C83": "H87 1.08, N82 1.38, C84 1.41, Ru65 2.38", "C84": "H88 1.08, C85 1.39, C83 1.41", "C85": "H89 1.08, C84 1.39, C86 1.41", "C86": "H90 1.08, N82 1.38, C85 1.41, Ru65 2.37"}, "bader_charges_e": {"Cu60": 0.19, "Ru65": 0.62, "N82": -1.25, "C83": 0.31, "C84": -0.05, "C85": -0.05, "C86": 0.31, "sum over the atoms from the gas": 0.01}, "work_function_eV": 2.82, "dipole_e_Å": 1.03}, {"state": "the path's end", "is": "a minimum", "energy_eV": -1.19, "lengths_Å": {"Ru65–N82": 3.99, "Ru65–C83": 4.62, "Ru65–C84": 5.57, "Ru65–C85": 4.67, "Ru65–C86": 5.08, "Ru65–Cu60": 3.41, "N82–Cu60": 2.05}, "bonded_neighbours_Å": {"Cu60": "N82 2.05, 9 Cu at 2.48 to 2.75", "Ru65": "C66 2.15, C72 2.15, C71 2.16, C70 2.16, C67 2.17, Cu59 2.35, Cu63 2.50, Cu64 2.73, Cu58 2.83", "N82": "C83 1.38, C86 1.38, Cu60 2.05", "C83": "H87 1.08, N82 1.38, C84 1.41, Cu56 2.25", "C84": "H88 1.08, C83 1.41, C85 1.41", "C85": "H89 1.08, C86 1.41, C84 1.41", "C86": "H90 1.08, N82 1.38, C85 1.41, Cu57 2.21"}, "bader_charges_e": {"Cu60": 0.23, "Ru65": 0.32, "N82": -1.17, "C83": 0.32, "C84": -0.09, "C85": -0.1, "C86": 0.31, "sum over the atoms from the gas": -0.34}, "work_function_eV": 3.74, "dipole_e_Å": 0.59, "other_bonds_since_the_reactants": "Cu56–C83, Cu57–C86, Cu58–Ru65, Cu59–Ru65, Cu63–Ru65 and Cu64–Ru65 formed"}]}, {"sort": "scission of its Ru–EtCp bond", "equation": "Ru(EtCp)(NC₄H₄) → Ru(NC₄H₄)* + EtCp*", "reacting_bonds": {"where_the_path's_search_began": "with the molecule's Ru brought to a Cu atom bonded to nine Cu, and its C to a Cu atom bonded to nine Cu", "bonds_to_break": ["Ru65–C66", "Ru65–C67", "Ru65–C70", "Ru65–C71", "Ru65–C72"], "pairs_that_the_search_drew_together": ["Ru65–Cu60", "C66–Cu59"]}, "outcome": "4 saddles were found on the path.", "doubts": ["Some of these results are doubtful; see the notes after them."], "values": [{"quantity": "barrier, from the bound molecule to the highest saddle", "eV": {"r²SCAN+rVV10": 2.41, "optB88-vdW": 2.5, "rev-vdW-DF2": 2.48, "RPBE": 3.19}, "agreement": "The slab's 3 methods with dispersion span 0.09 eV, or 4% of r²SCAN+rVV10's value."}, {"quantity": "energy of the highest saddle, from the reactants apart", "eV": {"r²SCAN+rVV10": 0.81, "optB88-vdW": 1.02, "rev-vdW-DF2": 1.19, "RPBE": 3.39}, "agreement": "The slab's 3 methods with dispersion agree on the sign, and span 0.38 eV, or 47% of r²SCAN+rVV10's value. RPBE, without dispersion, has the same sign as r²SCAN+rVV10."}, {"quantity": "reaction energy with all the products on the surface, from the reactants apart", "eV": {"r²SCAN+rVV10": -0.57, "optB88-vdW": -0.18, "rev-vdW-DF2": -0.01, "RPBE": 2.35}, "agreement": "The slab's 3 methods with dispersion agree on the sign, and span 0.56 eV, or 98% of r²SCAN+rVV10's value. RPBE, without dispersion, has the opposite sign to r²SCAN+rVV10."}], "notes": ["Where two minima follow each other on the path, the saddle between them wasn't located. They can differ in conformation or in bonding."], "states": [{"state": "saddle 2", "is": "a saddle", "energy_eV": 0.81, "lengths_Å": {"Ru65–C66": 3.21, "Ru65–C67": 2.83, "Ru65–C70": 2.25, "Ru65–C71": 2.2, "Ru65–C72": 2.87, "Ru65–Cu60": 2.51, "C66–Cu59": 2.23}, "imaginary_wavenumber_per_cm": 71, "bonded_neighbours_Å": {"Cu59": "C66 2.23, C72 2.32, 9 Cu at 2.53 to 2.72, Ru65 2.95", "Cu60": "9 Cu at 2.48 to 2.62, Ru65 2.51", "Ru65": "C84 2.07, C71 2.20, C83 2.21, C85 2.22, C70 2.25, Cu60 2.51, Cu55 2.55, Cu56 2.90, Cu59 2.95", "C66": "H73 1.09, C72 1.43, C67 1.45, Cu59 2.23", "C67": "C70 1.41, C66 1.45, C68 1.49", "C70": "H79 1.08, C67 1.41, C71 1.44, Ru65 2.25", "C71": "H80 1.08, C70 1.44, C72 1.44, Ru65 2.20", "C72": "H81 1.08, C66 1.43, C71 1.44, Cu59 2.32"}, "bader_charges_e": {"Cu59": 0.15, "Cu60": -0.05, "Ru65": 0.44, "C66": -0.17, "C67": -0.06, "C70": -0.13, "C71": -0.13, "C72": -0.13, "sum over the atoms from the gas": -0.28}, "work_function_eV": 4.07, "dipole_e_Å": 0.42, "other_bonds_since_the_reactants": "Cu55–Ru65, Cu56–Ru65, Cu56–C84 and Cu56–H88 formed, and Ru65–N82 and Ru65–C86 parted"}, {"state": "the path's end", "is": "a minimum", "energy_eV": -0.57, "lengths_Å": {"Ru65–C66": 4.42, "Ru65–C67": 4.79, "Ru65–C70": 4.25, "Ru65–C71": 5.49, "Ru65–C72": 5.21, "Ru65–Cu60": 2.58, "C66–Cu59": 4.14}, "bonded_neighbours_Å": {"Cu59": "9 Cu at 2.47 to 2.61", "Cu60": "9 Cu at 2.48 to 2.62, Ru65 2.58", "Ru65": "C83 2.12, C86 2.14, C84 2.18, C85 2.18, N82 2.16, Cu55 2.34, Cu56 2.55, Cu60 2.58", "C66": "H73 1.08, C67 1.42, C72 1.43", "C67": "C66 1.42, C70 1.44, C68 1.51, Cu63 2.28", "C70": "H79 1.08, C71 1.42, C67 1.44", "C71": "H80 1.08, C70 1.42, C72 1.44, Cu58 2.20", "C72": "H81 1.08, C66 1.43, C71 1.44, Cu62 2.15"}, "bader_charges_e": {"Cu59": 0.07, "Cu60": -0.03, "Ru65": 0.32, "C66": -0.14, "C67": -0.1, "C70": -0.13, "C71": -0.14, "C72": -0.15, "sum over the atoms from the gas": -0.39}, "work_function_eV": 3.82, "dipole_e_Å": 0.55, "other_bonds_since_the_reactants": "Cu55–Ru65, Cu56–Ru65, Cu58–C71, Cu62–C72 and Cu63–C67 formed"}], "notes_on_the_results": {"doubts": ["In saddle 2 the molecule comes within 2.3 Å of its periodic image, so the values are those of a crowded layer.", "At saddle 2 none of the step's own bonds is clearly forming or breaking: each is either well beyond a bond's length or little changed by the unstable mode, in which H90 moves most. So it's either a very loose saddle or that of another motion on the way, such as a group's turning. Values that rest on it are this path's, and a better path may lie lower."]}}], "rates": {"about": "Rates are by transition-state theory, from each named method's energies on r²SCAN+rVV10's structures, with a value for each temperature. The spread is the range of the methods' logarithms. rev-vdW-DF2 and optB88-vdW are close kin, so their agreement shows little. Gases are ideal, with their translation, rigid rotation, symmetry number and spin. Calculated vibrations are r²SCAN+rVV10's harmonic ones, of the whole molecule and of the surface's light atoms that it engages. A small imaginary one counts as real, and any under 50 cm⁻¹ is raised to that. Estimated vibrations come from a rule of ours, which turns a gas's rigid motions into soft vibrations and is fitted to calculated ones, so their prefactors are only typical ones. On 919 calculated states, most of them outside that fit, it misses the free energy's thermal part by 12% on average (about 13-fold in a rate at 280 °C), and by far more with bulky ligands, so it's shifted to match a like calculated state where there is one. Every site is taken to cover 0.2 nm², to match the calculated one, to ignore its neighbours and to trap each molecule that strikes it while it's empty. Desorption follows from that by detailed balance. “At once” marks a constant over kT/h, about 10¹³ s⁻¹, where this theory fails and no spread is given. A reaction's rate is how fast an unreacted site is converted for good, if that were its only reaction. A product can fall back until its by-product leaves, or until a further step uses it up, which is assumed to take a second. Only the time that a site spends unreacted is counted, so a rate can exceed that step's. An H atom that splits off an arriving molecule on a metal is assumed not to return. The rate includes the wait for a molecule, so it can't exceed the collisions, and methods that all reach that limit may still differ on the barrier. Tunnelling, other conformers and a weakly bound molecule's free gliding are left out, so the spread isn't the whole error. These are single steps on an ideal face, and not rates of growth.", "celsius": [150, 250, 350, 450], "gas_pressure_Pa": 10, "log10_collisions_with_a_site_per_second": [4.2, 4.2, 4.1, 4.1], "the_whole_molecule": {"vibrations": "calculated", "entropy_of_adsorption_J_per_mol_K_at_250_C_and_1_bar": -193, "desorption": {"log10_prefactor_per_second_at_250_C": 18.0, "arrhenius_activation_energy_eV_at_250_C": {"r²SCAN+rVV10": 1.51, "rev-vdW-DF2": 1.21, "optB88-vdW": 1.4}, "log10_rate_constant_per_second": {"r²SCAN+rVV10": [0.0, 3.5, 5.8, 7.4], "rev-vdW-DF2": [3.6, 6.4, 8.2, 9.6], "optB88-vdW": [1.3, 4.5, 6.7, 8.2], "spread": [3.6, 2.9, 2.4, 2.2]}}, "log10_share_of_sites_taken_if_it_did_not_react": {"r²SCAN+rVV10": [0.0, -0.1, -1.7, -3.3], "rev-vdW-DF2": [-0.1, -2.2, -4.1, -5.5], "optB88-vdW": [0.0, -0.5, -2.6, -4.1], "spread": [0.1, 2.1, 2.4, 2.2]}}, "reactions": [{"equation": "Ru(EtCp)(NC₄H₄) → C₁₁H₁₂NRu* + H*, by C–H scission", "note": "By r²SCAN+rVV10 at 250 °C its H could return within a second, so its rate holds only if that H is carried off.", "vibrations": "calculated and estimated", "over_its_transition_state_from_the_bound_molecule": {"log10_prefactor_per_second_at_250_C": 13.7, "arrhenius_activation_energy_eV_at_250_C": {"r²SCAN+rVV10": 1.38, "rev-vdW-DF2": 1.62, "optB88-vdW": 1.73}, "log10_rate_constant_per_second": {"r²SCAN+rVV10": [-2.7, 0.5, 4.2], "rev-vdW-DF2": [-5.5, -1.9, 0.6, 2.5], "optB88-vdW": [-6.9, -3.0, -0.3, 1.6]}}, "log10_reverse_rate_constant_per_second": {"r²SCAN+rVV10": [-2.4, 0.4, 2.4, 3.8], "rev-vdW-DF2": [-1.8, 0.9, 2.8, 4.2], "optB88-vdW": [-1.7, 1.0, 2.9, 4.2], "spread": [0.7, 0.6, 0.5, 0.4]}, "log10_chance_that_a_colliding_molecule_reacts_before_it_leaves": {"r²SCAN+rVV10": [-3.0, -3.2, -3.3], "rev-vdW-DF2": [-9.1, -8.3, -7.6, -7.1], "optB88-vdW": [-8.3, -7.5, -7.0, -6.6]}, "log10_rate_per_site_per_second_if_it_were_the_only_reaction": {"r²SCAN+rVV10": [-2.7, 0.4, 0.9, 0.8], "rev-vdW-DF2": [-5.6, -4.1, -3.5, -3.0], "optB88-vdW": [-6.9, -3.5, -2.9, -2.5], "spread": [4.2, 4.5, 4.4, 3.8]}}, {"equation": "Ru(EtCp)(NC₄H₄) → Ru(EtCp)* + NC₄H₄*", "note": "By r²SCAN+rVV10 at 150 °C its product mostly falls back, so its rate rests on the assumed further step, and would be higher if that is quicker, as when its parts move apart on the metal or one of them desorbs.", "vibrations": "calculated", "over_its_transition_state_from_the_bound_molecule": {"log10_prefactor_per_second_at_250_C": 13.5, "log10_rate_constant_per_second": {"r²SCAN+rVV10": [-2.1, 0.8, 2.9, 4.3], "rev-vdW-DF2": [-2.4, 0.6, 2.7, 4.2], "optB88-vdW": [-2.0, 0.9, 2.9, 4.4], "spread": [0.4, 0.3, 0.2, 0.2]}}, "log10_rate_per_site_per_second_if_it_were_the_only_reaction": {"rev-vdW-DF2": [-5.9, -6.7, -7.7, -8.4], "optB88-vdW": [-5.8, -5.0, -6.1, -7.0]}}, {"equation": "Ru(EtCp)(NC₄H₄) → Ru(NC₄H₄)* + EtCp*", "note": "By r²SCAN+rVV10 at 350 °C its product mostly falls back, so its rate rests on the assumed further step, and would be higher if that is quicker, as when its parts move apart on the metal or one of them desorbs.", "vibrations": "calculated and estimated", "over_its_transition_state_from_the_bound_molecule": {"log10_prefactor_per_second_at_250_C": 13.5, "log10_rate_constant_per_second": {"r²SCAN+rVV10": [-15.0, -9.6, -5.9, -3.2], "rev-vdW-DF2": [-15.9, -10.3, -6.5, -3.7], "optB88-vdW": [-16.1, -10.5, -6.6, -3.9], "spread": [1.1, 0.9, 0.7, 0.7]}}, "log10_rate_per_site_per_second_if_it_were_the_only_reaction": {"r²SCAN+rVV10": [-15.0, -9.7, -8.7, -9.2], "rev-vdW-DF2": [-16.0, -13.3, -13.1, -13.1], "optB88-vdW": [-16.1, -11.8, -11.8, -11.9], "spread": [1.1, 4.4, 3.9]}}]}, "notes_on_the_results": {"doubts": ["The bound molecule comes within 3.0 Å of its periodic image, so its energy includes that contact.", "The lowest pose, at -1.85 eV in r²SCAN+rVV10, has one of the molecule's own bonds open. It isn't taken as the bound molecule, as a reaction's path opens such a bond on its way. That can be easy, and a molecule that settles in that pose is held more firmly, and may face higher barriers, than is given."]}, "run_times": ["placing of the adsorbate's starts, by geometry alone: 3 s on 4 vCPUs (AMD EPYC).", "relaxations with a learned potential, and not DFT, 2 runs (90 atoms): 1 to 37 s each on one shared H100.", "anneals by molecular dynamics, and relaxations with a learned potential, and not DFT, 4 runs (90 atoms): 19 to 54 s each on one shared H100.", "search for poses with the learned potential PET-MAD-S 1.6.0 and D3 (90 atoms): 912 s on 16 vCPUs (AMD EPYC).", "r²SCAN+rVV10 relaxation, with the learned potential PET-MAD choosing the steps, 11 runs (64 to 90 atoms): 88 to 1,171 s each on 16 vCPUs (AMD EPYC, Intel Xeon).", "r²SCAN+rVV10 single point, with a search for lower electronic states, 26 runs (64 to 90 atoms): 512 to 3,999 s each on 16 vCPUs (AMD EPYC, Intel Xeon).", "r²SCAN+rVV10 relaxation of a molecule in the DFT code, with the learned potential PET-MAD choosing the steps (26 atoms): 93 s on 16 vCPUs (AMD EPYC).", "r²SCAN+rVV10 single point of a molecule in the DFT code, with a search for lower electronic states (26 atoms): 46 s on 16 vCPUs (AMD EPYC).", "search for the step's paths with the learned potential PET-MAD and D3(BJ), 3 runs (90 atoms): 3,080 to 7,903 s each on 16 vCPUs (Intel Xeon).", "r²SCAN+rVV10 search for saddles and their ends in the DFT code, with the learned potential PET-MAD choosing the steps, 3 runs (90 atoms): 2,404 to 15,910 s each on 32 vCPUs (AMD EPYC, Intel Xeon).", "r²SCAN+rVV10 search for saddles and their ends in the DFT code, with the learned potential PET-MAD choosing the steps, 5 runs (90 atoms): 3,452 to 10,780 s each on 16 vCPUs (AMD EPYC).", "r²SCAN+rVV10 search for saddles and their ends in the DFT code, with the learned potential PET-MAD choosing the steps (90 atoms): 269 s on one H100.", "rev-vdW-DF2 single point of a molecule in the DFT code, with a search for lower electronic states (26 atoms): 108 s on 16 vCPUs (Intel Xeon).", "optB88-vdW single point of a molecule in the DFT code, with a search for lower electronic states (26 atoms): 20 s on 16 vCPUs (AMD EPYC).", "RPBE single point of a molecule in the DFT code, with a search for lower electronic states (26 atoms): 41 s on 16 vCPUs (Intel Xeon).", "rev-vdW-DF2 single point, with a search for lower electronic states, 3 runs (64 to 90 atoms): 217 to 763 s each on 16 vCPUs (AMD EPYC).", "optB88-vdW single point, with a search for lower electronic states, 3 runs (64 to 90 atoms): 224 to 586 s each on 16 vCPUs (AMD EPYC).", "RPBE single point, with a search for lower electronic states, 3 runs (64 to 90 atoms): 202 to 633 s each on 16 vCPUs (AMD EPYC).", "rev-vdW-DF2 single points on 5 structures in the DFT code, with a search for lower electronic states (90 atoms): 4,669 s on 16 vCPUs (Intel Xeon).", "optB88-vdW single points on 5 structures in the DFT code, with a search for lower electronic states (90 atoms): 1,912 s on 16 vCPUs (AMD EPYC).", "RPBE single points on 5 structures in the DFT code, with a search for lower electronic states (90 atoms): 1,927 s on 16 vCPUs (AMD EPYC).", "rev-vdW-DF2 single points on 4 structures in the DFT code, with a search for lower electronic states (90 atoms): 8,414 s on 16 vCPUs (Intel Xeon).", "optB88-vdW single points on 4 structures in the DFT code, with a search for lower electronic states (90 atoms): 5,581 s on 16 vCPUs (Intel Xeon).", "RPBE single points on 4 structures in the DFT code, with a search for lower electronic states (90 atoms): 4,768 s on 16 vCPUs (Intel Xeon).", "rev-vdW-DF2 single points on 6 structures in the DFT code, with a search for lower electronic states (90 atoms): 7,028 s on 16 vCPUs (Intel Xeon).", "optB88-vdW single points on 6 structures in the DFT code, with a search for lower electronic states (90 atoms): 8,561 s on 16 vCPUs (Intel Xeon).", "RPBE single points on 6 structures in the DFT code, with a search for lower electronic states (90 atoms): 2,588 s on 16 vCPUs (AMD EPYC).", "r²SCAN+rVV10 force constants by finite differences in the DFT code, 25 runs (26 to 90 atoms): 926 to 6,076 s each on 16 vCPUs (AMD EPYC, Intel Xeon)."]}